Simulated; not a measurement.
{"series": "Exchange of hydroxide, oxide or water for H₂O₂, to give M(VI) with 1 × peroxide, at a net charge of −1", "what_changes": "the element M", "about": "These values are gathered from the members' own records, and the series may have further members that aren't given here. A pair of members is compared in the methods that have both. The methods disagree on it if two put it in opposite orders, each by more than any stated margin, and it's otherwise too close to tell if one is within that margin. Signs are counted likewise. A percentage is null where the mean size is within the margin. Agreement between methods doesn't show that they're right.", "quantities": [{"quantity": "log₁₀ K of exchange, with 12 outer waters", "methods_and_checks": ["Single points in def2-TZVPD and SMD water, with any CCSD(T) in a local approximation (DLPNO) and near its basis limit, on B3LYP-D4's structures and vibrations of the lowest forms that a learned potential proposed, at 25 °C. Any CCSD(T) has ωB97M-V's outer waters. All methods share their arrangements, which scatter by about 6 kJ/mol a solute, so small differences between members may be chance. We found too few measured constants of this sort to check it. As a rough guide, this is the check of our binding constants. Against 553 binding constants that were measured, or follow from measured constants, ωB97M-V's values with 12 outer waters were 2.5 powers of ten off on average (50% of their mean size), with a mean error of +1.8.", {"for": ["Cr", "Mo", "W"], "about": "The local approximation can err more for a metal's oxo ions than for other species. On seven such reactions it was within 0.04 eV of canonical CCSD(T) for four, and off by 1.0, 2.2 and 2.3 powers of ten for the rest, the last being for HMnO₄'s pKa with no outer waters, which it puts at −2.0 against the canonical −4.3 (about 50% off)."}], "members": [{"member": "Cr", "note": "[CrO₃(OH)]⁻ + H₂O₂ ⇌ [CrO₂(O₂)(OH)]⁻ + H₂O. Its record lists a doubt.", "ωB97M-V": 2.3, "PBE0-D3(BJ)": 1.4, "r²SCAN-D4": 2.4, "CCSD(T)": 3.3}, {"member": "Mo", "note": "[MoO₃(OH)]⁻ + H₂O₂ ⇌ [MoO₂(O₂)(OH)]⁻ + H₂O.", "ωB97M-V": 3.0, "PBE0-D3(BJ)": 2.7, "r²SCAN-D4": 2.9, "CCSD(T)": 3.7}, {"member": "Te", "note": "[TeO(OH)₅]⁻ + H₂O₂ ⇌ [TeO(HO₂)(OH)₄]⁻ + H₂O.", "ωB97M-V": -1.5, "PBE0-D3(BJ)": -0.1, "r²SCAN-D4": -0.3, "CCSD(T)": -1.4}, {"member": "W", "note": "[WO₃(OH)]⁻ + H₂O₂ ⇌ [WO₂(O₂)(OH)]⁻ + H₂O.", "ωB97M-V": 3.1, "PBE0-D3(BJ)": 3.0, "r²SCAN-D4": 4.0, "CCSD(T)": 3.7}], "agreement": {"margin": 0.5, "all methods": {"on_each_member's_sign": {"agree": 3, "disagree": 0, "too_close_to_tell": 1}, "on_each_pair's_order": {"agree": 3, "disagree": 0, "too_close_to_tell": 3}}, "PBE0-D3(BJ) against ωB97M-V": {"on_each_member's_sign": {"agree": 3, "disagree": 0, "too_close_to_tell": 1}, "on_each_pair's_order": {"agree": 5, "disagree": 0, "too_close_to_tell": 1}, "mean_difference": 0.025, "mean_absolute_difference_as_percent_of_the_mean_size": 27.3, "mean_absolute_difference_in_changes_between_members_as_percent_of_their_mean_size": 49.0}, "r²SCAN-D4 against ωB97M-V": {"on_each_member's_sign": {"agree": 3, "disagree": 0, "too_close_to_tell": 1}, "on_each_pair's_order": {"agree": 4, "disagree": 0, "too_close_to_tell": 2}, "mean_difference": 0.525, "mean_absolute_difference_as_percent_of_the_mean_size": 23.2, "mean_absolute_difference_in_changes_between_members_as_percent_of_their_mean_size": 32.4}, "CCSD(T) against ωB97M-V": {"on_each_member's_sign": {"agree": 4, "disagree": 0}, "on_each_pair's_order": {"agree": 3, "disagree": 0, "too_close_to_tell": 3}, "mean_difference": 0.6, "mean_absolute_difference_as_percent_of_the_mean_size": 24.2, "mean_absolute_difference_in_changes_between_members_as_percent_of_their_mean_size": 19.3}}}, {"quantity": "log₁₀ K of exchange, with no outer waters", "methods_and_checks": ["Single points in def2-TZVPD and SMD water, with any CCSD(T) in a local approximation (DLPNO) and near its basis limit, on B3LYP-D4's structures and vibrations of the lowest forms that a learned potential proposed, at 25 °C. Each species' form was chosen by ωB97M-V, allowing for outer waters, and so needn't be its lowest without them, or in another method. We found too few measured constants of this sort to check it. As a rough guide, this is the check of our binding constants. Against 553 binding constants that were measured, or follow from measured constants, ωB97M-V's values with no outer waters were 9.3 powers of ten off on average (185% of their mean size), with a mean error of +9.3.", {"for": ["Cr", "Mo", "W"], "about": "The local approximation can err more for a metal's oxo ions than for other species. On seven such reactions it was within 0.04 eV of canonical CCSD(T) for four, and off by 1.0, 2.2 and 2.3 powers of ten for the rest, the last being for HMnO₄'s pKa with no outer waters, which it puts at −2.0 against the canonical −4.3 (about 50% off)."}], "members": [{"member": "Cr", "note": "[CrO₃(OH)]⁻ + H₂O₂ ⇌ [CrO₂(O₂)(OH)]⁻ + H₂O. Its record lists a doubt.", "ωB97M-V": 1.8, "PBE0-D3(BJ)": 1.7, "r²SCAN-D4": 3.5, "LC-ωPBE-D3(BJ)": 2.0, "CCSD(T)": 2.9}, {"member": "Mo", "note": "[MoO₃(OH)]⁻ + H₂O₂ ⇌ [MoO₂(O₂)(OH)]⁻ + H₂O.", "ωB97M-V": 3.9, "PBE0-D3(BJ)": 3.9, "r²SCAN-D4": 5.6, "LC-ωPBE-D3(BJ)": 3.7, "CCSD(T)": 4.6}, {"member": "Te", "note": "[TeO(OH)₅]⁻ + H₂O₂ ⇌ [TeO(HO₂)(OH)₄]⁻ + H₂O.", "ωB97M-V": -0.6, "PBE0-D3(BJ)": 0.0, "r²SCAN-D4": 1.1, "LC-ωPBE-D3(BJ)": -1.0, "CCSD(T)": -0.5}, {"member": "W", "note": "[WO₃(OH)]⁻ + H₂O₂ ⇌ [WO₂(O₂)(OH)]⁻ + H₂O.", "ωB97M-V": 4.5, "PBE0-D3(BJ)": 4.3, "r²SCAN-D4": 6.0, "LC-ωPBE-D3(BJ)": 4.3, "CCSD(T)": 5.2}], "agreement": {"margin": 0.5, "all methods": {"on_each_member's_sign": {"agree": 3, "disagree": 1}, "on_each_pair's_order": {"agree": 5, "disagree": 0, "too_close_to_tell": 1}}, "PBE0-D3(BJ) against ωB97M-V": {"on_each_member's_sign": {"agree": 3, "disagree": 0, "too_close_to_tell": 1}, "on_each_pair's_order": {"agree": 5, "disagree": 0, "too_close_to_tell": 1}, "mean_difference": 0.075, "mean_absolute_difference_as_percent_of_the_mean_size": 8.3, "mean_absolute_difference_in_changes_between_members_as_percent_of_their_mean_size": 14.4}, "r²SCAN-D4 against ωB97M-V": {"on_each_member's_sign": {"agree": 3, "disagree": 1}, "on_each_pair's_order": {"agree": 5, "disagree": 0, "too_close_to_tell": 1}, "mean_difference": 1.65, "mean_absolute_difference_as_percent_of_the_mean_size": 61.1, "mean_absolute_difference_in_changes_between_members_as_percent_of_their_mean_size": 3.4}, "LC-ωPBE-D3(BJ) against ωB97M-V": {"on_each_member's_sign": {"agree": 4, "disagree": 0}, "on_each_pair's_order": {"agree": 6, "disagree": 0}, "mean_difference": -0.15, "mean_absolute_difference_as_percent_of_the_mean_size": 9.3, "mean_absolute_difference_in_changes_between_members_as_percent_of_their_mean_size": 10.3}, "CCSD(T) against ωB97M-V": {"on_each_member's_sign": {"agree": 3, "disagree": 0, "too_close_to_tell": 1}, "on_each_pair's_order": {"agree": 6, "disagree": 0}, "mean_difference": 0.65, "mean_absolute_difference_as_percent_of_the_mean_size": 24.1, "mean_absolute_difference_in_changes_between_members_as_percent_of_their_mean_size": 17.2}}}, {"quantity": "the product's shortest bond from the centre to that ligand, in Å", "methods_and_checks": ["B3LYP-D4 in C-PCM water, with no outer waters. Each species' form was chosen by ωB97M-V, allowing for outer waters, and so needn't be its lowest without them, or in another method."], "members": [{"member": "Cr", "note": "In [CrO₂(O₂)(OH)]⁻.", "B3LYP-D4": 1.824}, {"member": "Mo", "note": "In [MoO₂(O₂)(OH)]⁻.", "B3LYP-D4": 1.931}, {"member": "Te", "note": "In [TeO(HO₂)(OH)₄]⁻.", "B3LYP-D4": 2.09}, {"member": "W", "note": "In [WO₂(O₂)(OH)]⁻.", "B3LYP-D4": 1.942}]}]}